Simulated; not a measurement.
{"film": "amorphous Y₂O₃", "guest": "Rb", "method": "Plane-wave PAW DFT in our DFT code, at Γ, in fixed periodic cells with one added atom of the guest. Many starts were proposed by a learned potential, and r²SCAN found every structure here, with a cutoff of 330 eV, coarse grids and a held total spin. Energies are single points at those structures, with a free spin and the program's search for lower electronic states, in r²SCAN, r²SCAN+rVV10 and PBEsol at 570 eV, and in HSE06 and DD-PBE0 at 510 eV. (The cutoffs are smooth, and the program's warnings quote their upper ends, 10% higher.) Another method may prefer another site, spin or path than r²SCAN's. DD-PBE0 is PBE0 with 1/ε∞ of exact exchange, here 0.26. A full shell with a wide gap was tested for a magnetic state only in r²SCAN. There is no spin–orbit coupling, and no thermal or zero-point term. A cell's highest filled and lowest empty Kohn–Sham levels are given where they lie at the guest, shifted for its images, which can put them outside the gap.", "cells": "The film is modelled by 6 periodic cells, with no surface, which were chosen from 12 for a low energy and a wide gap. First the learned potential PET-MAD-S 1.6 quenched them from the melt at a median rate of about 600 K/ps, with springs to keep hot anions from pairing. r²SCAN, in an earlier build of our DFT code, then aged each by keeping whichever of over 100 local disturbances lowered it, and r²SCAN+rVV10 relaxed it to zero stress. This record uses 1 of them. Cell 1 is left out, as its film partly crystallised during the searches.", "check_against_measurements": "We found no measured energy of solution or charge level to check these against. Ten ions' bonds in silica, two silicate glasses and As₂Se₃ were a mean of 3.7% from those in X-ray absorption, and mostly too long, which missed our mark of 3%. The measured ions have compensating charges nearby, which these lack, and six are in a glass of another composition.", "known_errors": "Cells scatter by a median 0.14 eV, and in 10 trials another seed's first search moved the stablest energy by a mean of 0.15 eV (each about 6% of a typical one), and at worst by 0.65 eV. In cells four times as large, 9 energies at charge +1 moved by a mean of 0.02 eV (about 1%), 16 at +2 by 0.10 eV (2%), and 10 at higher charges by 0.25 eV (5%), and at worst by 0.53 eV. About a tenth of charged sites have a potential that is centred away from the guest, and can be further off. VASP's r²SCAN, at the same structures, differed from 21 energies of solution by a mean of 0.04 eV (1.5%). A search twice as hard found a site over 0.1 eV lower for 16 of 81 charges, and ended that much higher for 3. Real films have rarer and deeper sites, and other defects, than a few small cells do, and their density may differ.", "film_alone": {"atoms_in_a_cell": {"O": 63, "Y": 42}, "density_g_per_cm3": 5.19, "r²SCAN_permittivity_at_Γ_as_a_median_of_three_cells": {"static": 17.87, "optical": 3.85}, "gap_at_Γ_eV": {"r²SCAN": 4.22, "r²SCAN+rVV10": 4.15, "PBEsol": 3.64, "HSE06": 5.21, "DD-PBE0": 6.03}}, "definitions": "An energy of solution is that of moving one atom from its own crystal (bcc Rb, relaxed in each semilocal method on a dense mesh), or from the vacuum, to the lowest site found in a cell. Any electrons go to or from the middle of that method's gap. A real contact sets another Fermi level, and each eV higher adds the charge × 1 eV, so a negative energy needn't mean that the metal dissolves. A charge is the whole cell's, and needn't be the guest's oxidation state. Its images are corrected by Kumagai and Oba's scheme. Charges from 0 to +1 were tried. A learned potential relaxed over 100 starts in a cell, in its voids and its bonds, and at each charge r²SCAN relaxed the lowest few and some others. The guest replaces no atom, so a slow reaction with the film could end lower. A charge has values only if r²SCAN leaves no loose electron, hole or spin in the film in at least half of the cells, though the film's own bonds may take up or give a pair of electrons. A level under 0 or over the gap lies in a band. Two of the film's atoms count as bonded up to 0.33 Å over their covalent radii's sum, unless both are Si, Ge, B or P and they share two or more N, O or C neighbours. A bond is listed as broken or made only if their distance also changes by over 0.5 Å, and a metal's contacts with metals, Si or Ge aren't listed.", "stablest_charge_at_mid-gap": {"r²SCAN": "+1", "r²SCAN+rVV10": "+1", "PBEsol": "+1", "HSE06": "+1", "DD-PBE0": "+1"}, "its_mean_energy_of_solution_eV": {"from_its_crystal": {"r²SCAN": 0.2, "r²SCAN+rVV10": -0.14, "PBEsol": -0.2}, "from_the_free_atom": {"r²SCAN": -0.54, "r²SCAN+rVV10": -0.97, "PBEsol": -1.03, "HSE06": -0.59, "DD-PBE0": -0.65}}, "references'_moments_μB": {"the_free_atom": 1.0}, "methods_agree_on": {"the_sign_from_its_crystal": false, "the_sign_from_the_free_atom": true}, "by_charge": {"+1": {"mean_from_its_crystal_eV": {"r²SCAN": 0.2, "r²SCAN+rVV10": -0.14, "PBEsol": -0.2}, "mean_from_the_free_atom_eV": {"r²SCAN": -0.54, "r²SCAN+rVV10": -0.97, "PBEsol": -1.03, "HSE06": -0.59, "DD-PBE0": -0.65}, "r²SCAN_lowest_sites": {"cell 2": {"from_its_crystal_eV": 0.2, "charge_correction_in_that_eV": 0.09, "film's_bonds_changed": {"broken": {"Y–O": 9}, "made": {"Y–O": 8}}, "neighbours_Å": "O 2.69, O 2.76, O 2.79, O 2.88, O 2.94, O 3.03, O 3.04, O 3.06", "guest's_Bader_charge_e": 0.79, "cell's_moment_μB": 0, "atoms_within_3.6_Å_of_the_guest_xyz": "O -1.47 -1.70 -1.47; O 0.95 1.15 2.31; O 1.00 -2.26 1.28; O 1.68 -0.35 -2.32; O -2.02 -1.20 1.75; O -1.92 1.64 -1.67; O -1.77 2.03 1.42; O 1.34 2.73 -0.33; Y 2.63 -0.94 1.90; Y 0.24 -2.02 -2.77; Y 0.21 3.17 1.48; Y 2.95 1.40 -1.35; Y -0.95 0.62 3.36"}}}}, "charges_with_no_value": {"0": "In r²SCAN an electron lies in the film, away from the guest, in most or all of the cells."}, "run_times": ["the guest's starting places, by geometry alone: 5 s on 4 vCPUs (AMD EPYC 9755).", "relaxations with a learned potential, and not DFT, 4 runs (106 atoms): 6 to 25 s each on one shared H100.", "relaxations at each charge, in r²SCAN at the searches' cutoff, in our DFT code (106 atoms): 41 s on one H100.", "single points in r²SCAN, then r²SCAN+rVV10, then PBEsol, with the search for lower states, in our DFT code, 2 runs (105 to 106 atoms): 120 to 208 s each on 8 vCPUs (AMD EPYC, AMD EPYC 9755).", "single points in HSE06, then DD-PBE0, with the search for lower states, in our DFT code (105 atoms): 14 s on one H200.", "relaxations of the film with the guest taken out, in r²SCAN at the searches' cutoff, in our DFT code (105 atoms): 133 s on 4 vCPUs (AMD EPYC 9755).", "single points in r²SCAN, with the search for lower states, in our DFT code (105 atoms): 109 s on 8 vCPUs (AMD EPYC 9755).", "single points in HSE06, then DD-PBE0, with the search for lower states, in our DFT code (106 atoms): 17 s on one H100.", "the free atom in r²SCAN, in our DFT code (1 atoms): 24 s on 8 vCPUs (AMD EPYC).", "the free atom in r²SCAN+rVV10, in our DFT code (1 atoms): 31 s on 8 vCPUs (AMD EPYC).", "the free atom in PBEsol, in our DFT code (1 atoms): 10 s on 8 vCPUs (AMD EPYC).", "the free atom in HSE06, in our DFT code (1 atoms): 27 s on 8 vCPUs (AMD EPYC).", "the free atom in DD-PBE0, in our DFT code (1 atoms): 57 s on 8 vCPUs (AMD EPYC 9755).", "the guest's own crystal, relaxed in r²SCAN, in our DFT code (1 atoms): 12 s on 8 vCPUs (AMD EPYC).", "the guest's own crystal, relaxed in r²SCAN+rVV10, in our DFT code (1 atoms): 15 s on 8 vCPUs (AMD EPYC).", "the guest's own crystal, relaxed in PBEsol, in our DFT code (1 atoms): 9 s on 8 vCPUs (AMD EPYC)."]}